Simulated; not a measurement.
{"formula": "Na2WS4", "space_group": "I-42m", "property": "spin–orbit splittings at the band edges", "method": {"name": "r²SCAN with spin–orbit coupling", "program": "dft", "known_error": "In our tests on 11 semiconductors with no atom heavier than tellurium, r²SCAN's split-off energies were typically 5% under the measured ones (in Carrier and Wei, arXiv:cond-mat/0403409), while its gaps are usually too narrow, and its spin splittings have had only one test against measurement (Sakano et al., arXiv:1205.3005)."}, "notes": ["The bands, and so the gap, were made self-consistent with spin–orbit coupling, with no atom moved.", "Coordinates of k are in the reciprocal axes of the conventional cell.", "The remaining notes are on the crystal's structure and ground state.", "The gap in r²SCAN+rVV10 is typically 20 to 30% too narrow, by our tests."], "caution": "The crystal's structure or ground state is in some doubt; see the notes after the results.", "structure": {"cell": {"a": 6.972, "c": 7.337}, "sites": [["Na", "4c", 0, 0.5, 0], ["W", "2a", 0, 0, 0], ["S", "8i", 0.1818, 0.1818, 0.1737]], "relaxed_in": "r²SCAN+rVV10", "starting_structure": "a calculated one from the Alexandria database"}, "values": {"r²SCAN_gap_without_the_coupling_eV": 1.51, "r²SCAN_gap_with_the_coupling_eV": 1.5, "valence_top_at": "zone-boundary point k = (0, 0, 1)", "conduction_bottom_at": "zone-boundary point k = (0, 0, 1)", "valence_spin_splitting_meV": 0, "valence_spin_splitting_coefficient_α_eV_Å": "under 0.05", "conduction_spin_splitting_meV": 0, "conduction_spin_splitting_coefficient_α_eV_Å": "under 0.05"}, "ground_state": {"method": "r²SCAN+rVV10", "program": "dft", "energy_above_hull_meV_per_atom": 37, "magnetic_order": "none"}, "notes_on_the_results": {"notes": ["Without the coupling, the valence edge at the zone-boundary point k = (0, 0, 1) has three levels within 149 meV. With it, the second pair of levels there lies 22 meV lower than the first, and the third 165 meV lower. The closest fit to one threefold level has a split-off energy of 38 meV. That doesn't count as a value, since unrelated levels can fit so small an energy by chance.", "Without the coupling, the conduction edge isn't a threefold level that lies clear of the other bands, so it gets no split-off energy.", "Spins at the valence edge: the band's two branches lie within 1 meV of each other. Near the zone-boundary point k = (0, 0, 1) they have no splitting that is linear in k, or one with a coefficient under 0.05 eV Å.", "Spins at the conduction edge: the band's two branches lie within 1 meV of each other. Near the zone-boundary point k = (0, 0, 1) they have no splitting that is linear in k, or one with a coefficient under 0.05 eV Å. The fit gives about 0.039, which is too small to be resolved here.", "The remaining notes are on the crystal's structure and ground state.", "The crystal's strongest bonds, judged by their lengths, formed layers before its relaxation, and now form a three-dimensional network.", "Another structure of this formula, one from our own calculations in space group P-42_1c, lies 20 meV per atom below the crystal."]}, "run_times": {"this_property": ["r²SCAN single point, 2 runs (7 atoms): 9 s (75 k-points) and 13 s (6×6×6 k-mesh) on 4 vCPUs (Intel Xeon).", "r²SCAN single point with band energies, 2 runs (7 atoms, 75 k-points): 6 s (bands at 11 k-points) and 16 s (bands at 59 k-points) on 4 vCPUs (Intel Xeon).", "r²SCAN+SOC single point with band energies (7 atoms, 75 k-points, with a search for the band edges over many further k-points): 14 s on 16 vCPUs (Intel Xeon).", "Together these used 6.7 vCPU-minutes."]}}